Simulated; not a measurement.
{"material": "amorphous Zn₆₇Ga₃₃ oxide", "nominal_atomic_percent": {"Ga": 15.24, "O": 53.81, "Zn": 30.95}, "how_its_cells_were_made": "The learned potential PET-MAD-S 1.6 cooled 6 melts of about 102 atoms (starting temperature 3000 to 3300 K) at 67 to 73 K/ps, with its pressure corrected to DFT's, to 45% of their starting temperature, and then to 300 K in a few ps. VASP, in r²SCAN+rVV10 without spin, then relaxed each glass's atoms and volume at 0 K. Springs kept the hot anions from pairing. So fast a quench leaves more disorder than a real glass has, and the composition may really crystallise or unmix.", "cell": "Number 5 of 6. One cell's values scatter about the glass's.", "atoms_in_the_cell": {"Ga": 16, "O": 56, "Zn": 32}, "structure": {"method": "A learned potential's quench, last relaxed in r²SCAN+rVV10 by our DFT code.", "cubic_cell_side_angstrom": 10.858, "positions_angstrom": {"Ga": [[10.55, 0.74, 6.67], [4.74, 6.42, 6.04], [2.16, 7.16, 1.05], [0.75, 3.66, 8.33], [4.7, 5.36, 0.84], [10.29, 8.0, 2.84], [7.98, 10.69, 8.66], [2.26, 7.54, 4.15], [2.02, 3.08, 5.94], [8.91, 7.64, 10.81], [9.65, 5.04, 4.06], [8.37, 5.45, 6.4], [9.33, 5.13, 9.2], [0.54, 2.43, 3.11], [7.98, 2.85, 8.37], [5.1, 3.14, 5.68]], "O": [[0.45, 3.25, 1.48], [2.07, 4.42, 7.16], [6.43, 2.03, 5.11], [1.2, 10.8, 5.89], [8.47, 3.64, 6.8], [6.75, 3.43, 9.68], [0.6, 8.22, 4.39], [1.83, 10.46, 8.56], [4.67, 4.0, 4.05], [5.65, 7.02, 4.42], [10.2, 8.25, 9.68], [6.31, 5.14, 1.69], [2.42, 7.9, 10.07], [0.57, 2.36, 6.91], [3.6, 2.18, 6.34], [4.76, 9.29, 9.6], [9.1, 5.72, 0.07], [9.0, 8.56, 1.52], [5.77, 1.43, 1.7], [1.4, 2.77, 9.76], [7.86, 4.93, 4.58], [9.63, 3.25, 9.18], [3.76, 9.99, 6.6], [7.28, 7.88, 10.03], [10.53, 0.29, 0.17], [3.64, 3.93, 1.49], [0.09, 5.44, 8.49], [9.07, 8.74, 4.2], [0.92, 8.45, 1.68], [0.74, 7.79, 7.2], [8.45, 0.44, 2.64], [7.82, 5.63, 8.29], [5.22, 7.32, 7.58], [2.97, 6.57, 5.57], [6.37, 10.03, 4.7], [9.98, 6.13, 2.69], [1.75, 3.32, 4.16], [9.76, 0.04, 8.18], [3.3, 9.02, 3.77], [0.47, 0.58, 3.13], [2.71, 0.06, 0.72], [7.5, 10.83, 10.45], [8.47, 2.77, 0.73], [4.67, 5.52, 9.89], [9.74, 3.16, 3.8], [7.09, 9.59, 7.5], [8.17, 7.32, 6.32], [5.41, 4.72, 6.64], [2.1, 6.27, 2.85], [5.66, 9.48, 1.87], [1.39, 5.68, 0.2], [4.08, 7.06, 1.29], [3.71, 0.83, 3.57], [9.1, 0.83, 5.52], [7.19, 1.31, 7.88], [10.24, 5.66, 5.68]], "Zn": [[6.61, 10.85, 2.92], [6.24, 5.26, 3.6], [2.95, 9.86, 10.04], [5.16, 9.36, 7.71], [6.21, 9.23, 0.04], [7.26, 8.27, 4.86], [2.95, 4.67, 3.29], [2.77, 0.74, 7.32], [5.84, 4.85, 8.56], [4.57, 2.51, 2.74], [7.27, 7.63, 8.09], [10.74, 5.16, 1.22], [4.47, 10.34, 4.83], [1.92, 9.2, 6.93], [2.03, 10.69, 4.1], [4.2, 10.84, 1.8], [1.23, 6.02, 6.58], [8.27, 2.67, 5.19], [7.12, 0.36, 6.08], [9.63, 10.58, 4.01], [2.15, 3.8, 0.27], [7.57, 4.46, 0.46], [0.86, 7.13, 9.22], [0.11, 10.03, 9.43], [4.82, 8.01, 2.83], [10.52, 2.21, 10.73], [10.1, 7.84, 5.82], [8.61, 2.3, 2.48], [1.02, 10.38, 1.38], [4.24, 7.35, 9.49], [6.8, 1.8, 0.11], [8.91, 10.42, 0.94]]}}, "density": {"method": "The volume that VASP's r²SCAN+rVV10 gave after the learned potential's quench.", "known_error": "It was 4% from the measured density (root mean square) in 45 oxide glasses and dense films.", "g_per_cm3": 5.32}, "thermal_conductivity": {"method": "Calculated by the harmonic theory of Allen and Feldman, in r²SCAN+rVV10 without spin, by our plane-wave PAW DFT code. That relaxed the cell's atoms again at its volume, to 0.003 eV/Å, and found its force constants by perturbation theory, at 500 eV and Γ. They were interpolated to 4×4×4 wavevectors, with the long-ranged forces of the Born charges. A mode's diffusivity sums its couplings to the others by the heat flux, and we gave that sum's delta function a Gaussian's standard deviation of 0.94 meV, which is four spacings of the lower half of the modes. The modes have Bose–Einstein statistics, and the structure is frozen at every temperature. Anharmonicity, the long free paths of sound waves, any electrons' heat and a film's interfaces are left out.", "known_error": "It usually reads low, and it failed its check on films. For about 55 bulk oxide glasses at room temperature, it gave a median 0.8 of the measured value, and 0.65 to 1.1 for eight in ten. About a quarter of those were measured as diffusivities, which we multiplied by our own heat capacities. For 19 oxide and nitride films the median was 0.8 too, but that range was 0.5 to 1.6, and it predicted the changes between one laboratory's films no better than assuming none. In–Zn and In–Ga–Zn oxides read 0.45 to 0.75, and no oxide of Hf or Zr could be checked. Other temperatures are nearly unchecked, and the cold values can be much lower still, as Si₃N₄'s was at 100 K.", "at_300_k_w_per_m_k": 0.771, "along_x_y_and_z_at_300_k_w_per_m_k": [0.743, 0.753, 0.817], "by_temperature_w_per_m_k": {"100 K": 0.464, "150 K": 0.592, "200 K": 0.676, "250 K": 0.732, "300 K": 0.771, "400 K": 0.818, "500 K": 0.843, "600 K": 0.858}}, "dielectric_response": {"method": "Perturbation theory in r²SCAN+rVV10 by our DFT code, on a shifted 2×2×2 mesh, with the ions' part from the harmonic modes at Γ. One soft mode can dominate that part in a cell.", "known_error": "These weren't themselves checked against measurements. In 356 oxide cells both constants were a median 2% above those of a method in VASP, whose static constant erred by about 25% against measured oxides. That one was 1.6 to 1.8 times too high for five of nine films with much La or Zr, and only 0.4 to 0.6 of the four highest measured constants, those of Nb₂O₅, SrTa₂O₆, LaLuO₃ and a bismuth borate.", "electronic_dielectric_constant": 3.91, "static_dielectric_constant": 11.0, "mean_born_charges_e": {"Ga": 2.81, "O": -2.0, "Zn": 2.1}}, "run_times": ["r²SCAN+rVV10 relaxation, perturbation theory with a field and Allen–Feldman sums in our DFT code (104 atoms): 861 s on 16 vCPUs (AMD EPYC)."]}